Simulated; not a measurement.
{"formula": "Ca3Ag2In", "space_group": "Cmmm", "property": "Bader charges", "method": {"name": "r²SCAN, with Bader's analysis of the density", "program": "our DFT code", "known_error": "In our tests on over 100 crystals, our DFT code's and VASP's mean charges of an element differed by 0.01 e in the median, and by about 0.3 e at most, in perchlorates, where our DFT code's match a calculation with all the electrons."}, "notes": ["A Bader charge is not an oxidation state: in a salt it's usually smaller, and in an alloy it also counts how the atoms share the space.", "Our own script averages the atoms' charges, and gives any maximum of the density on a bond between two like atoms of a non-metal or metalloid to those atoms.", "Electrons between the atoms, as in an electride, count as an atom's unless the density has a maximum there."], "structure": {"cell": {"a": 5.342, "b": 15.901, "c": 3.688}, "sites": [["Ca", "2a", 0, 0, 0], ["Ca", "4i", 0, 0.3286, 0], ["Ag", "4j", 0, 0.1605, 0.5], ["In", "2c", 0.5, 0, 0.5]], "relaxed_in": "r²SCAN", "starting_structure": "a calculated one from the Alexandria database"}, "values": {"mean_charges_e": {"Ca": 1.33, "Ag": -1.29, "In": -1.41}, "mean_basin_volumes_Å3": {"Ca": 15.3, "Ag": 35.6, "In": 39.6}}, "ground_state": {"method": "r²SCAN", "program": "our DFT code", "energy_above_hull_meV_per_atom": 20, "magnetic_order": "none"}, "run_times": {"this_property": ["Our DFT code, r²SCAN single point with Bader charges (6 atoms, 560 k-points): 19 s on 4 vCPUs (AMD EPYC)."]}}